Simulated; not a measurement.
{"series": "Competing phases: rutile TiO₂ with 1 M for Ti and 1 interstitial M in 8 formula units, in the lowest arrangement found, stress-free", "what_changes": "M", "about": "These values are gathered from the members' own records, and the series may have further members that aren't given here. A pair of members is compared in the methods that have both. The methods disagree on it if two put it in opposite orders, each by more than any stated margin, and it's otherwise too close to tell if one is within that margin. Signs are counted likewise. A percentage is null where the mean size is within the margin. Agreement between methods doesn't show that they're right.", "quantities": [{"quantity": "the anatase phase's energy over the rutile one's, in meV per formula unit", "methods_and_checks": ["DFT in VASP at 0 K, in small ordered cells, from structures that the learned potential PET-MAD proposed. Each functional has its own relaxations, but for HSE06, which is on the r²SCAN+rVV10 structures. Of the checks against measurements that bear on such cells, r²SCAN+rVV10 passed none and missed 1, as the members' records say. A doped cell is one arrangement in one shape of cell, either of which can decide the sign of a change. Every method here puts undoped anatase, brookite and α-PbO₂-type TiO₂ below rutile, though all three are measured to lie above it."], "members": [{"member": "Be", "note": "The rutile cell is partly rebuilt, since its framework has 1 bond that the ideal phase lacks.", "r²SCAN+rVV10": 156.3, "PBEsol": 109.7, "LDA": 138.3, "HSE06": 91.5}, {"member": "Mg", "note": "The rutile cell ends in another form in PBEsol than in r²SCAN+rVV10 and the LDA, so their values are for different structures, in which some distances differ by about 1.0 Å or more, even at one volume. The functionals end in different forms of the rutile cell, whose framework's bonds number 48 in r²SCAN+rVV10, 44 in PBEsol and 48 in the LDA. HSE06's energy for the rutile cell isn't for the form that r²SCAN+rVV10 kept, but for another of that functional's relaxed forms, which HSE06 puts 40 meV per formula unit lower.", "r²SCAN+rVV10": -19.2, "PBEsol": -42.1, "LDA": -46.3, "HSE06": -44.9}, {"member": "Zn", "note": "The rutile cell ends in another form in PBEsol than in r²SCAN+rVV10 and the LDA, so their values are for different structures, in which some distances differ by about 0.9 Å or more, even at one volume. The functionals end in different forms of the rutile cell, whose framework's bonds number 48 in r²SCAN+rVV10, 44 in PBEsol and 48 in the LDA.", "r²SCAN+rVV10": 2.0, "PBEsol": -42.0, "LDA": -20.4, "HSE06": -72.7}], "agreement": {"margin": 1.5, "all methods": {"on_each_member's_sign": {"agree": 2, "disagree": 1}, "on_each_pair's_order": {"agree": 2, "disagree": 1}}, "PBEsol against r²SCAN+rVV10": {"on_each_member's_sign": {"agree": 2, "disagree": 1}, "on_each_pair's_order": {"agree": 2, "disagree": 0, "too_close_to_tell": 1}, "mean_difference": -37.8, "mean_absolute_difference_as_percent_of_the_mean_size": 63.9, "mean_absolute_difference_in_changes_between_members_as_percent_of_their_mean_size": 13.5}, "LDA against r²SCAN+rVV10": {"on_each_member's_sign": {"agree": 2, "disagree": 1}, "on_each_pair's_order": {"agree": 3, "disagree": 0}, "mean_difference": -22.5, "mean_absolute_difference_as_percent_of_the_mean_size": 38.0, "mean_absolute_difference_in_changes_between_members_as_percent_of_their_mean_size": 5.2}, "HSE06 against r²SCAN+rVV10": {"on_each_member's_sign": {"agree": 2, "disagree": 1}, "on_each_pair's_order": {"agree": 2, "disagree": 1}, "mean_difference": -55.1, "mean_absolute_difference_as_percent_of_the_mean_size": 93.1, "mean_absolute_difference_in_changes_between_members_as_percent_of_their_mean_size": 27.9}}}]}